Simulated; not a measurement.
{"formula": "NiSnAs", "space_group": "P2_1/c", "property": "orbital make-up of the electronic states", "method": {"name": "r²SCAN, with Löwdin's projections of the states", "program": "our DFT code", "known_error": "In our tests on 61 crystals, our DFT code and VASP agreed within 0.05 eV on a centre and 1 point on a share nine times in ten, but another choice of orbitals often changes a share by 10 to 60% of itself, and typically moves a centre by 0.1 eV, or by 0.3 for an early metal's d and 0.7 for a metal's p."}, "notes": ["Our DFT code projects the states on free atoms' orbitals, made orthogonal by Löwdin's method, and our own script averages over energy, so counts and shares are approximate.", "A shell's centre is the mean energy of the middle 80% of its filled states, over all its element's atoms, and its marks are the means around their 10% and 90% points. Its count includes its share of the bonds, so a formally empty shell has one too.", "Energies are from the Fermi level, and states are counted down to −12 eV, or −17 for Sn 5s, Sn 5p, As 4s and As 4p. A shell may have gaps between its marks, so its centre is a mean and needn't be a level. Weight in a distant band can pull a mark far out, and the centre too.", "Densities of states are of both spins, and are converged to about 5%, except beside narrow peaks and in dips. Those at the Fermi level are averaged over about 0.1 eV, so beside a steep edge they take in its tail.", "The rest of the states lies in shells that aren't named, such as most elements' outer s, or in no orbital, as between the atoms. Most metals' empty p shells aren't projected on, so their neighbours' counts and shares take in part of that weight.", "These states are calculated without spin–orbit coupling, which would split Sn 5p."], "structure": {"cell": {"a": 6.27, "b": 6.205, "c": 6.296, "beta": 117.91}, "sites": [["Ni", "4e", 0.2076, 0.0149, 0.2088], ["Sn", "4e", 0.3456, 0.6376, 0.1397], ["As", "4e", 0.1533, 0.1384, 0.8351]], "relaxed_in": "r²SCAN", "starting_structure": "a calculated one from the Alexandria database"}, "values": {"filled_shells": {"Ni 3d": {"electrons_per_atom": 8.8, "centre_eV": -2.49, "lower_mark_eV": -4.0, "upper_mark_eV": -1.4}, "Sn 5s": {"electrons_per_atom": 1.6, "centre_eV": -7.09, "lower_mark_eV": -10.0, "upper_mark_eV": -2.9}, "Sn 5p": {"electrons_per_atom": 2.4, "centre_eV": -3.49, "lower_mark_eV": null, "upper_mark_eV": -0.8}, "As 4s": {"electrons_per_atom": 1.7, "centre_eV": -11.19, "lower_mark_eV": -12.8, "upper_mark_eV": -5.4}, "As 4p": {"electrons_per_atom": 3.6, "centre_eV": -3.59, "lower_mark_eV": -7.0, "upper_mark_eV": -0.8}}, "states_at_the_fermi_level_per_eV_per_atom": 0.19, "mean_states_per_eV_per_atom_in_ranges_from_the_fermi_level": {"−1.5 to 0 eV": 0.52, "−0.3 to 0 eV": 0.23, "0 to 0.3 eV": 0.26, "0 to 1.5 eV": 0.39}, "shares_at_the_fermi_level_percent": {"As 4p": 36, "Ni 3d": 33, "Sn 5p": 19, "Sn 5s": 5, "As 4s": 2, "the rest": 4}, "states_at_the_fermi_level_per_eV_per_atom_of_its_element": {"Ni 3d": 0.19, "Sn 5s": 0.031, "Sn 5p": 0.11, "As 4s": 0.014, "As 4p": 0.2}}, "ground_state": {"method": "r²SCAN", "program": "our DFT code", "energy_above_hull_meV_per_atom": 0, "magnetic_order": "none"}, "notes_on_the_results": {"notes": ["Part of Sn 5p lies far down, among the s bands, which pull its lower mark down to −9.6 eV, so that isn't given as a value.", "Within 1.5 eV of the Fermi level the density of states, per eV and atom and averaged over about 0.1 eV, is highest (1.12) at the lower end of that range. Within 1.5 eV of the Fermi level it is lowest (0.17) at −0.05 eV."]}, "run_times": {"this_property": ["Our DFT code, r²SCAN single point with density of states (12 atoms, 294 k-points, 1,584-point k-mesh for the density of states): 62 s on 16 vCPUs (AMD EPYC)."]}}